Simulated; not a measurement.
{"formula": "La2HfRh4As3", "space_group": "P-4m2", "property": "optical response and colour of a metal", "method": {"name": "r²SCAN", "program": "dft", "known_error": "In our tests on 21 metals, its reflectance near 633 nm missed the measured one by 4 percentage points in the median, but by 19 to 28 in copper, TiN and AuAl₂, and in an earlier test by 38 in VN."}, "notes": ["The spectrum is that of independent particles, without local fields or spin–orbit coupling. The free electrons' damping isn't calculated, but taken as 0.1 eV. The transitions between bands are smeared by 0.1 eV, and their lifetimes, which would smooth peaks and dips, are left out.", "A reflectance is a flat surface's at normal incidence, and the colour is that of its mirror reflection in daylight. They and ε are means over polarisations. The film is free-standing and has that mean ε, and the sunlight is AM1.5G. The sphere is far smaller than the wavelength, and a value for a range is a mean over photon energy. The dip is the lowest clear local minimum from 390 to 750 nm, and its place is only rough.", "r²SCAN misplaces the f levels of La, so the transitions from or to them are unreliable.", "The lowest plasmon is taken as the first energy at which ε₁ rises through zero with an ε₂ under 2, or under 5 if that zero is sharp. The strongest peak of energy loss can lie far higher. Over 8 eV ε₁ often grazes zero, so the plasmon can be many eV wide, and another zero could have counted. Its energy hasn't been tested against measurement."], "values": {"unscreened_plasma_energy_of_free_electrons_eV": 1.86, "least_unscreened_plasma_energy_over_polarisations_eV": 1.63, "polarisation_of_plasmon_and_onset": "across c", "lowest_plasmon_eV": 15.02, "interband_onset_eV": null, "reflectance_percent": {"450 nm": 47, "550 nm": 44, "633 nm": 48, "650 nm": 48}, "permittivity_at_633_nm": {"ε1": 6.4, "ε2": 18}, "dip_in_reflectance": {"wavelength_nm": 520, "reflectance_percent": 43}, "interband_ε2": {"0.5 eV": 37, "0.75 eV": 25, "1 eV": 23, "1.25 eV": 19, "1.5 eV": 18, "2 eV": 17, "3 eV": 16, "5 eV": 9.4}, "colour_CIELAB": {"L*": 73, "a*": 4, "b*": -2, "C*": 5}, "sunlight_absorbed_by_an_opaque_piece_percent": 52, "daylight_through_a_10_nm_film_percent": 28, "width_of_hyperbolic_range_eV": 0.0, "absorption_of_a_small_sphere_in_water_um2_per_um3": {"400 to 700 nm": 11, "700 to 1350 nm": 4.8}, "mean_interband_ε2_from_800_to_2500_nm": 23}, "structure": {"cell": {"a": 4.159, "c": 11.043}, "sites": [["La", "2g", 0, 0.5, 0.269], ["Hf", "1a", 0, 0, 0], ["Rh", "1c", 0.5, 0.5, 0.5], ["Rh", "1d", 0, 0, 0.5], ["Rh", "2g", 0, 0.5, 0.8576], ["As", "1b", 0.5, 0.5, 0], ["As", "2g", 0, 0.5, 0.6318]], "relaxed_in": "r²SCAN", "starting_structure": "a calculated one from the Alexandria database"}, "ground_state": {"method": "r²SCAN", "program": "dft", "energy_above_hull_meV_per_atom": 138, "magnetic_order": "none"}, "notes_on_the_results": {"notes": ["The free electrons' plasma energy is 1.86 eV (2.0 across c and 1.6 along c). The plasmon is given for light polarised across c, where the crystal conducts best. That polarisation's ε₁ first rises through zero at 0.69 eV, but with an ε₂ of 19 that is too damped to count as a plasmon. The lowest zero that is sharp, or has little loss, is the plasmon at 15.02 eV.", "For light polarised across c, the ε₂ of the transitions between bands is already over 1 at 0.3 eV, the lowest energy that is looked at, so no onset is given. A clear window, in which it stays under 1 just above the plasmon, is looked for only where the plasmon lies under 5 eV.", "At 633 nm, by axis, ε is 10 + 14i across c and −0.99 + 26i along c. Depending on the polarisation, it reflects 43% across c and 59% along c, a contrast of 16 points.", "The absorption of a small sphere of it in water has no strong, clear peak between 0.5 and 5 eV, but rises to 47 μm² per μm³ by 5 eV. The sphere's plasmon needs ε₁ near −3.5 and a small ε₂.", "From 0.3 eV, the lowest energy that is looked at, to 0.69 eV, ε₁ is negative for one polarisation and positive for another, and that is the widest of several such stretches. But to count as hyperbolic it has to be larger in size than ε₂ in both, and no such range is 0.05 eV wide. Within that stretch it comes nearest at 0.40 eV, where ε is −25 + 55i across c and 28 + 50i along c."]}, "run_times": {"this_property": ["r²SCAN single point with independent-particle optics (10 atoms, 324 k-points, 162-point k-mesh for the optics, 186 bands, k·p interpolation between the k-points): 2.7 min on 4 vCPUs (Intel Xeon)."]}}